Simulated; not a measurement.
{"formula": "CaLa2CrO6", "space_group": "P-1", "property": "Bader charges", "method": {"name": "r²SCAN+U (U = 1 eV on Cr), with Bader's analysis of the density", "program": "our DFT code", "known_error": "In our tests on over 100 crystals, our DFT code's and VASP's mean charges of an element differed by 0.01 e in the median, and by about 0.3 e at most, in perchlorates, where our DFT code's match a calculation with all the electrons."}, "notes": ["A Bader charge is not an oxidation state: in a salt it's usually smaller, and in an alloy it also counts how the atoms share the space.", "Our own script averages the atoms' charges, and gives any maximum of the density on a bond between two like atoms of a non-metal or metalloid to those atoms.", "The remaining notes are on the crystal's structure and ground state.", "r²SCAN+U can choose the wrong magnetic order, or give one to a crystal that really has none.", "With a U, an order of the d orbitals can distort a crystal far more than it really does."], "structure": {"cell": {"a": 5.549, "b": 5.674, "c": 5.761, "alpha": 91.7, "beta": 118.74, "gamma": 118.54}, "sites": [["Ca", "1a", 0, 0, 0], ["La", "2i", 0.4906, 0.2494, 0.7283], ["Cr", "1g", 0, 0.5, 0.5], ["O", "2i", 0.1161, 0.808, 0.3412], ["O", "2i", 0.1283, 0.3397, 0.3283], ["O", "2i", 0.4467, 0.7196, 0.828]], "relaxed_in": "r²SCAN+U (U = 1 eV on Cr)", "starting_structure": "a calculated one from the Alexandria database"}, "values": {"mean_charges_e": {"Ca": 1.53, "La": 2.13, "Cr": 2.09, "O": -1.31}, "mean_basin_volumes_Å3": {"Ca": 10.5, "La": 18.6, "Cr": 6.7, "O": 12.9}}, "ground_state": {"method": "r²SCAN+U", "program": "our DFT code", "energy_above_hull_meV_per_atom": 56, "magnetic_order": "antiferromagnetic"}, "notes_on_the_results": {"notes": ["The remaining notes are on the crystal's structure and ground state.", "The crystal's relaxation began in space group R-3 with 10 atoms in the primitive cell, and didn't keep that symmetry.", "In our tests on oxides of tetravalent or pentavalent Cr, so narrow a gap in r²SCAN with a U was typically a quarter of HSE06's. So it may be several times too narrow, though the only one that we could set against measurement was too wide."]}, "run_times": {"this_property": ["Our DFT code, r²SCAN+U single point with Bader charges (20 atoms, 196 k-points, spin-polarised): 80 s on 16 vCPUs (AMD EPYC)."]}}